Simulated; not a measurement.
{"formula": "Tl2BeF4", "space_group": "Pnma", "property": "refractive index and optical absorption", "method": {"name": "r²SCAN by independent particles, moved to HSE06's gap, without excitons, local fields, phonons or spin–orbit coupling", "program": "dft", "known_error": "In our tests on 54 crystals with direct gaps over 1.2 eV, it missed the refractive index measured below the gap by 3% on average, while Abbe numbers were about a quarter too high, and absorption near the edge was often only half the measured."}, "notes": ["The onsets share the error of HSE06's gap. In our tests on ten halides of Tl or Pb, HSE06 without spin–orbit coupling missed the measured gap by 0.3 eV on average, either way.", "In our tests on five halides of Tl or Pb, HSE06's gap with the coupling was 0.4 to 1.0 eV narrower than the measured one.", "Coordinates of k are in the reciprocal axes of the conventional cell.", "The remaining notes are on the crystal's structure and ground state.", "Without spin–orbit coupling, the gap in r²SCAN of a halide of Tl or Pb is typically about 10% too narrow.", "With spin–orbit coupling a gap in r²SCAN is usually too narrow, so it needn't be nearer the real one than the gap without."], "caution": "Some of these results are doubtful; see the notes after them.", "values": {"refractive_index_at_long_wavelengths": 1.79, "electronic_permittivity": 3.19, "refractive_index_at_589_nm": 1.82, "refractive_index_at_589_nm_by_polarisation": {"along a": 1.82, "along b": 1.83, "along c": 1.82}, "birefringence_at_long_wavelengths": 0.007, "birefringence_at_589_nm": 0.008, "abbe_number": 31, "onset_of_direct_absorption_at_1_per_μm_eV": 5.51, "onset_above_band_gap_eV": 0.09, "onset_of_direct_absorption_at_10_per_μm_eV": 5.65, "direct_absorption_at_589_nm_per_μm": 0, "efficiency_of_an_ideal_solar_cell_0.5_μm_thick_by_direct_absorption_percent": 0.0}, "structure": {"cell": {"a": 7.705, "b": 5.772, "c": 10.292}, "sites": [["Tl", "4c", 0.0154, 0.25, 0.1895], ["Tl", "4c", 0.3345, 0.25, 0.9085], ["Be", "4c", 0.2576, 0.25, 0.5794], ["F", "4c", 0.2009, 0.25, 0.4335], ["F", "4c", 0.4571, 0.25, 0.5927], ["F", "8d", 0.1789, 0.0295, 0.6429]], "relaxed_in": "r²SCAN", "starting_structure": "a measured one from the Crystallography Open Database"}, "ground_state": {"method": "r²SCAN", "program": "dft", "energy_above_hull_meV_per_atom": 0, "magnetic_order": "none"}, "notes_on_the_results": {"notes": ["Every transition is moved up by 0.69 eV, which makes the least direct gap 5.51 eV, as in HSE06. The band gap in HSE06 is 5.42 eV, and without phonons nothing is absorbed between the two.", "The transition across r²SCAN's least direct gap, at a point near k = (0.48, 0.35, 0), is allowed: its Kane energy 2|p|²/m is 1.40 eV, as a mean over polarisations (0.41 along a, 0.57 along b and 3.2 along c). Several states lie at each end, and the Kane energy is summed over those at one end. Another strong transition lies only 0.14 eV higher, and isn't counted.", "The polarisations' onsets lie close together: their spread, from where one reaches 1 per μm to where all do, is 0.04 eV.", "Up to 13 eV, the mean ε₂, smoothed, has peaks of 4.2 at 6.0 eV and 4.5 at 8.0 eV.", "Spin–orbit coupling, which is left out, narrows the least direct gap by 0.28 eV, and may move the onsets by as much."]}, "run_times": {"this_property": ["HSE06 single point with band energies (28 atoms, 18 k-points, bands at 9 k-points): 49 s on 16 vCPUs (AMD EPYC).", "r²SCAN single point with independent-particle optics, 2 runs (28 atoms, 54 k-points): 37 s (1 k-point for the optics, 57 empty bands) and 15 min (93 empty bands) on 4 vCPUs (AMD EPYC).", "Together these used 75 vCPU-minutes."]}}